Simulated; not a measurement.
{"formula": "La5Ni2Ge", "space_group": "I4/mcm", "property": "orbital make-up of the electronic states", "method": {"name": "r²SCAN, with Löwdin's projections of the states", "program": "our DFT code", "known_error": "In our tests on 61 crystals, our DFT code and VASP agreed within 0.05 eV on a centre and 1 point on a share nine times in ten, but another choice of orbitals often changes a share by 10 to 60% of itself, and typically moves a centre by 0.1 eV, or by 0.3 for an early metal's d and 0.7 for a metal's p."}, "notes": ["Our DFT code projects the states on free atoms' orbitals, made orthogonal by Löwdin's method, and our own script averages over energy, so counts and shares are approximate.", "A shell's centre is the mean energy of the middle 80% of its filled states, over all its element's atoms, and its marks are the means around their 10% and 90% points. Its count includes its share of the bonds, so a formally empty shell has one too.", "Energies are from the Fermi level, and states are counted down to −12 eV, or −17 for La 5d, Ge 4s and Ge 4p. A shell may have gaps between its marks, so its centre is a mean and needn't be a level. Weight in a distant band can pull a mark far out, and the centre too.", "Densities of states are of both spins, and are converged to about 5%, except beside narrow peaks and in dips. Those at the Fermi level are averaged over about 0.1 eV, so beside a steep edge they take in its tail.", "The rest of the states lies in shells that aren't named, such as most elements' outer s, or in no orbital, as between the atoms. Most metals' empty p shells aren't projected on, so their neighbours' counts and shares take in part of that weight.", "The d shell of La is wide enough to take in part of the neighbours' states, so its weight in the filled states and at the Fermi level can be too high.", "The f shell of La is empty in the free atom, so its count is mixed in from other states, and its weight in the filled states and at the Fermi level depends much on the projection."], "structure": {"cell": {"a": 8.013, "c": 13.272}, "sites": [["La", "4c", 0, 0, 0], ["La", "16l", 0.1615, 0.6615, 0.1408], ["Ni", "8h", 0.3778, 0.8778, 0], ["Ge", "4a", 0, 0, 0.25]], "relaxed_in": "r²SCAN", "starting_structure": "a calculated one from the Alexandria database"}, "values": {"filled_shells": {"La 5d": {"electrons_per_atom": 2.3, "centre_eV": -1.65, "lower_mark_eV": -3.8, "upper_mark_eV": -0.3}, "La 4f": {"electrons_per_atom": 0.2, "centre_eV": -1.31, "lower_mark_eV": -2.6, "upper_mark_eV": -0.2}, "Ni 3d": {"electrons_per_atom": 8.8, "centre_eV": -1.98, "lower_mark_eV": -2.5, "upper_mark_eV": -1.4}, "Ge 4s": {"electrons_per_atom": 1.4, "centre_eV": -8.0, "lower_mark_eV": -8.2, "upper_mark_eV": -7.3}, "Ge 4p": {"electrons_per_atom": 3.0, "centre_eV": -1.83, "lower_mark_eV": -2.7, "upper_mark_eV": -0.8}}, "states_at_the_fermi_level_per_eV_per_atom": 0.72, "mean_states_per_eV_per_atom_in_ranges_from_the_fermi_level": {"−1.5 to 0 eV": 0.75, "−0.3 to 0 eV": 0.73, "0 to 0.3 eV": 1.07, "0 to 1.5 eV": 1.31}, "shares_at_the_fermi_level_percent": {"La 5d": 66, "Ni 3d": 10, "La 4f": 7, "Ge 4p": 4, "the rest": 13}, "states_at_the_fermi_level_per_eV_per_atom_of_its_element": {"La 5d": 0.77, "La 4f": 0.076, "Ni 3d": 0.28, "Ge 4s": 0.027, "Ge 4p": 0.22}}, "ground_state": {"method": "r²SCAN", "program": "our DFT code", "energy_above_hull_meV_per_atom": 34, "magnetic_order": "none"}, "notes_on_the_results": {"notes": ["Within 1.5 eV of the Fermi level the density of states, per eV and atom and averaged over about 0.1 eV, is highest (1.96) at the lower end of that range. Within 1.5 eV of the Fermi level it is lowest (0.19) at −1.15 eV."]}, "run_times": {"this_property": ["Our DFT code, r²SCAN single point with density of states (16 atoms, 6×6×6 k-mesh, 10×10×10 k-mesh for the density of states): 83 s on 16 vCPUs (AMD EPYC)."]}}